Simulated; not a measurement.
{"formula": "Al2BiSb", "space_group": "I-42d", "property": "Seebeck coefficient against doping and temperature", "of": {"carriers": "holes"}, "method": {"name": "Boltzmann equation at a constant relaxation time, on r²SCAN's bands with spin–orbit coupling and without rVV10", "program": "The DFT code and BoltzTraP2 26.3.1", "known_error": "In our tests on 18 doped crystals with gaps under 1 eV in r²SCAN, it missed 76 measured coefficients by 24 μV/K in the median, and nine in ten by under 100."}, "notes": ["BoltzTraP2 interpolated the bands from 263 k-points that symmetry leaves distinct, and misses further points near the edges by about 2 meV.", "Each mass is that of one parabolic band with as many holes and the same conductivity or Seebeck coefficient. Those are of the holes alone, and count the undoped crystal's own among them.", "The values without an axis are for grains of all orientations side by side.", "While one sign of carrier conducts, the coefficient depends on how the relaxation time changes with energy, and not on its length. The second set of values has scattering in proportion to the density of states, which in doped crystals missed measurements by more, nearly always falling short, and sometimes had the wrong sign.", "The highest power factor is sought among the dopings of 10¹⁷ to 10²¹ per cm³ that give the coefficient the carriers' own sign, and leave the Fermi level within 0.5 eV of the gap.", "Doping only moves the Fermi level in the static crystal's bands, which is crude at 10²¹ per cm³. Phonon drag and polarons are left out, and whether the crystal can be so doped or so heated isn't calculated.", "The remaining notes are on the crystal's structure and ground state.", "The ground state's two gaps alone don't show whether spin–orbit coupling has inverted the bands.", "Without spin–orbit coupling, the gap in r²SCAN+rVV10 of a compound of Pb, Bi or Po can be far wider than the real one, as it is in PbTe and Bi₂Te₃.", "With spin–orbit coupling a gap in r²SCAN+rVV10 is usually too narrow, unless the bands are inverted, so it needn't be nearer the real one than the gap without."], "caution": "Some of these results are doubtful; see the notes after them.", "structure": {"cell": {"a": 6.247, "c": 12.489}, "sites": [["Al", "8d", 0.2591, 0.25, 0.125], ["Bi", "4a", 0, 0, 0], ["Sb", "4b", 0, 0, 0.5]], "relaxed_in": "r²SCAN+rVV10", "starting_structure": "a calculated one from the Alexandria database"}, "values": {"net_doping_per_cm3": [1e+18, 1e+19, 1e+20, 1e+21], "seebeck_coefficient_microvolt_per_K": {"300 K": [411, 221, 75, null], "600 K": [506, 311, 137, null], "900 K": [334, 365, 185, 68]}, "seebeck_coefficient_with_scattering_by_density_of_states_microvolt_per_K": {"300 K": [346, 167, 42, null], "600 K": [441, 252, 87, null], "900 K": [68, 295, 124, 15]}, "seebeck_coefficient_by_axis_microvolt_per_K": {"a": {"300 K": [412, 221, 75, null], "600 K": [506, 311, 137, null], "900 K": [325, 365, 185, 66]}, "c": {"300 K": [409, 220, 76, null], "600 K": [506, 311, 138, null], "900 K": [351, 366, 186, 70]}}, "conductivity_over_relaxation_time_1e18_per_ohm_m_s": {"300 K": [0.08, 0.79, 7.3, null], "600 K": [0.075, 0.74, 7.0, null], "900 K": [0.094, 0.7, 6.6, 50]}, "conductivity_over_relaxation_time_by_axis_1e18_per_ohm_m_s": {"a": {"300 K": [0.08, 0.79, 7.3, null], "600 K": [0.075, 0.74, 7.0, null], "900 K": [0.095, 0.7, 6.6, 49]}, "c": {"300 K": [0.08, 0.79, 7.3, null], "600 K": [0.075, 0.74, 7.0, null], "900 K": [0.093, 0.7, 6.6, 51]}}, "undoped_seebeck_coefficient_microvolt_per_K": {"600 K": -320, "900 K": -204}, "undoped_seebeck_coefficient_with_scattering_by_density_of_states_microvolt_per_K": {"600 K": -575, "900 K": -315}, "undoped_seebeck_coefficient_by_axis_microvolt_per_K": {"a": {"600 K": -332, "900 K": -219}, "c": {"600 K": -295, "900 K": -172}}, "undoped_conductivity_over_relaxation_time_1e18_per_ohm_m_s": {"600 K": 0.0028, "900 K": 0.072}, "undoped_conductivity_over_relaxation_time_by_axis_1e18_per_ohm_m_s": {"a": {"600 K": 0.0028, "900 K": 0.073}, "c": {"600 K": 0.0027, "900 K": 0.068}}, "undoped_carriers_of_each_sign_per_cm3": {"600 K": 1.2e+16, "900 K": 3.9e+17}, "fermi_level_below_the_valence_band_top_eV": {"300 K": [-0.05, 0.02, 0.14, null], "600 K": [-0.17, -0.04, 0.12, null], "900 K": [-0.3, -0.13, 0.09, 0.49]}, "conductivity_mass_in_electron_masses": {"300 K": [0.35, 0.36, 0.39, null], "600 K": [0.38, 0.38, 0.4, null], "900 K": [0.4, 0.41, 0.43, 0.57]}, "seebeck_mass_in_electron_masses": {"300 K": [0.53, 0.53, 0.56, null], "600 K": [0.55, 0.56, 0.58, null], "900 K": [0.58, 0.58, 0.61, 0.77]}, "highest_power_factor_over_relaxation_time_1e10_W_per_m_K2_s": {"300 K": 4.6, "600 K": 13, "900 K": 25}, "doping_at_that_power_factor_per_cm3": {"300 K": 3e+19, "600 K": 1e+20, "900 K": 3e+20}, "seebeck_coefficient_at_that_power_factor_microvolt_per_K": {"300 K": 133, "600 K": 128, "900 K": 122}, "gap_of_these_bands_eV": 0.73}, "ground_state": {"method": "r²SCAN+rVV10", "program": "dft", "energy_above_hull_meV_per_atom": 14, "magnetic_order": "none"}, "notes_on_the_results": {"notes": ["The undoped crystal's own electrons and holes change the coefficient by 10 μV/K or more up to 10¹⁸ per cm³ at 900 K, and the second set's often at heavier doping and lower temperature too. Those values hang on the gap, and on giving electrons and holes the same relaxation time. r²SCAN usually makes a gap too narrow. HSE06 gives these bands a gap of 0.86 eV.", "The bands have a gap of 0.73 eV, against a gap of 1.11 eV without spin–orbit coupling.", "Within 0.3 eV of their top, the valence bands have maxima at Γ (one valley, shared by 2 bands).", "The undoped values hang on the gap, and the coefficient above all on the assumption that electrons and holes have the same relaxation time. At 600 K they hold only for a perfect crystal, since a real one's defects can outnumber so few carriers. At 300 K the gap is too wide for the sums to give them.", "A null Seebeck coefficient at one doping is where the Fermi level would lie over 0.5 eV beyond the gap, which wasn't calculated."]}, "run_times": {"this_property": ["r²SCAN single point, 2 runs (8 atoms): 5 s (36 k-points) and 8 s (147 k-points) on 4 vCPUs (AMD EPYC).", "r²SCAN single point with band energies, 2 runs (8 atoms, 36 k-points): 6 s (bands at 14 k-points) and 10 s (bands at 49 k-points) on 4 vCPUs (AMD EPYC).", "r²SCAN+SOC single point with band energies, 4 runs (8 atoms, 36 k-points): from 12 s (bands at 20 k-points) to 40 s (bands at 136 k-points) on 16 vCPUs (AMD EPYC), summing to 96 s.", "BoltzTraP2, band interpolation and Boltzmann transport (8 atoms, 16 bands, 263 irreducible k-points): 13 s on 4 vCPUs (AMD EPYC).", "BoltzTraP2, band interpolation and search for valleys (8 atoms, 16 bands, 263 irreducible k-points): 8 s on 4 vCPUs (AMD EPYC).", "Together these used 29 vCPU-minutes."]}}